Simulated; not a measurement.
{"formula": "V2WBr12", "space_group": "C2/m", "property": "refractive index and optical absorption", "method": {"name": "r²SCAN+U+rVV10 by independent particles, moved to HSE06's gap, without excitons, local fields, phonons or spin–orbit coupling", "program": "dft", "known_error": "We have no test on magnets, and in our tests on 54 other crystals with direct gaps over 1.2 eV, it missed the refractive index measured below the gap by 3% on average."}, "notes": ["In a magnet one shift for all transitions is crude, and those within an ion's own shell, which colour many such crystals, are missing. Local fields would lower the index and the absorption most for light polarised perpendicular to its layers. In our tests on four layered semiconductors, that index less the one within the layers was 0.2 to 0.6 too high, so a large birefringence may be half the real one, and a small one many times too small or of the wrong sign. If p, d or f levels of W form a band edge, spin–orbit coupling mixes them, which can brighten a weak or forbidden transition, though not one that parity forbids, and can shrink the spread between polarisations.", "Spin–orbit coupling, which is left out, narrows the band gap by an estimated 0.06 eV, and may move the onsets by as much.", "HSE06 can hold up moments and open a false gap in a compound that is really a metal, as many with one d electron or a mixed valence are.", "The onsets share the error of HSE06's gap. In our tests on 44 magnetic insulators of 3d metals, HSE06 missed the measured gap, mostly an edge of absorption, by 0.7 eV on average, and was usually too wide.", "Coordinates of k are in the reciprocal axes of the conventional cell.", "The remaining notes are on the crystal's structure and ground state.", "In our tests on five chlorides and bromides, the gap in r²SCAN with a U was up to 1.5 eV too narrow.", "r²SCAN+U+rVV10 can choose the wrong magnetic order, or give one to a crystal that really has none.", "With a U, an order of the d orbitals can distort a crystal far more than it really does."], "caution": "The crystal's structure or ground state is in some doubt; see the notes after the results.", "values": {"refractive_index_at_long_wavelengths": 2.44, "electronic_permittivity": 5.97, "refractive_index_at_589_nm": 3.29, "refractive_index_at_589_nm_by_polarisation": {"at 23° from c": 3.09, "at 24° from a": 3.31, "along b": 3.46}, "birefringence_at_long_wavelengths": 0.123, "birefringence_at_589_nm": 0.363, "abbe_number": null, "onset_of_direct_absorption_at_1_per_μm_eV": 1.86, "onset_above_band_gap_eV": 0.23, "onset_of_direct_absorption_at_10_per_μm_eV": 2.18, "direct_absorption_at_589_nm_per_μm": 4.7, "efficiency_of_an_ideal_solar_cell_0.5_μm_thick_by_direct_absorption_percent": 23.1}, "structure": {"cell": {"a": 6.467, "b": 11.039, "c": 11.973, "beta": 90.52}, "sites": [["V", "4g", 0, 0.3295, 0], ["W", "2c", 0, 0, 0.5], ["Br", "4i", 0.3099, 0, 0.3822], ["Br", "4i", 0.354, 0, 0.878], ["Br", "8j", 0.1567, 0.1575, 0.6188], ["Br", "8j", 0.1736, 0.1774, 0.1225]], "relaxed_in": "r²SCAN+U+rVV10 (U = 1 eV on V and 3 eV on W)", "starting_structure": "a calculated one, made by putting other elements into a structure from the Materials Project or the Crystallography Open Database and relaxing it with the learned potential PET-OMat"}, "ground_state": {"method": "r²SCAN+U+rVV10", "program": "dft", "energy_above_hull_meV_per_atom": 1, "magnetic_order": "ferromagnetic", "kind_of_order_is_decided_in_this_method": false}, "notes_on_the_results": {"notes": ["Every transition is moved up by 0.71 eV, which makes the least direct gap 1.62 eV, as in HSE06. That is also its band gap.", "The transition across r²SCAN+U+rVV10's least direct gap, at the zone-boundary point k = (0, 1, 0), is weak: its Kane energy 2|p|²/m is 0.03 eV, as a mean over polarisations. The first transition at that point whose mean Kane energy is 1 eV or more lies 0.82 eV higher.", "Some polarisation reaches 1 per μm at 1.74 eV, and at 1.94 eV all of them do, a spread of 0.20 eV. The first polarisation lies at 38° from c and the last at 16° from a, 35° apart.", "Up to 9 eV, the mean ε₂, smoothed by 0.1 eV, has peaks of 7.2 at 2.4 eV, 2.2 at 4.2 eV, 4.5 at 5.4 eV and 4.0 at 7.6 eV.", "Light of 589 nm lies above the direct gap, so the index there is the real part of a complex one, which we haven't tested and which can change fast with the wavelength. The mean index doesn't rise from 656 nm to 486, where it is 2.96 and 2.61, so it has no Abbe number.", "Sunlight (AM1.5G) offers 24.8 mA/cm² above the band gap of 1.62 eV, of which a film 500 nm thick on a mirror, with no reflection at its front, absorbs 19.1. With only the radiative loss of a perfect absorber with that gap, a film's efficiency would be 23.1%.", "The remaining notes are on the crystal's structure and ground state.", "The crystal's relaxation began in space group P-31m with 15 atoms in the primitive cell, and didn't keep that symmetry.", "The magnetic order is undecided, since the lowest states are too close to rank with confidence.", "The gap depends on the order: in r²SCAN+U+rVV10 and on the same k-points, another state, with opposed spins and no net moment, has a gap that is 0.23 eV wider."]}, "run_times": {"this_property": ["HSE06 single point with band energies (15 atoms, 24 k-points, bands at 2 k-points, spin-polarised): 2.7 min on 16 vCPUs (AMD EPYC).", "r²SCAN+U+rVV10 single point with independent-particle optics (15 atoms, 96 k-points, 24-point k-mesh for the optics, 155 bands, k·p interpolation between the k-points, spin-polarised): 43 s on 16 vCPUs (AMD EPYC).", "r²SCAN+U+rVV10 single point with independent-particle optics (15 atoms, 96 k-points, 1 k-point for the optics, 39 empty bands, spin-polarised): 53 s on 16 vCPUs (AMD EPYC).", "Together these used 68 vCPU-minutes."]}}